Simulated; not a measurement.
{"formula": "TaPt3", "space_group": "P2_1/m", "property": "relaxed structure and ground state", "method": {"name": "r²SCAN", "program": "ABINIT 10.8.3", "in_general": "The crystal is relaxed with density functional theory in ABINIT, a plane-wave PAW code, using r²SCAN, a meta-GGA functional, with spin. DFT starts from a learned potential's guess (PET-MAD or PET-OMat) where that lies near the starting structure, and from the starting structure too where the guess goes far. A few collinear magnetic orders are tried wherever a moment survives, and the relaxation keeps the starting symmetry unless such an order lowers it. All this is at 0 K, for perfectly ordered crystals, without zero-point energy, spin–orbit coupling, a Hubbard U or long-range dispersion forces. ABINIT's PAW files are the JTH set, which was made with PBE."}, "values": {"volume_Å3_per_atom": 15.67, "density_g_per_cm3": 20.3, "formation_energy_eV_per_atom": -0.772, "band_gap_eV": 0.0, "magnetic_order": "none"}, "structure": {"cell": {"a": 4.9, "b": 5.574, "c": 9.34, "beta": 100.6}, "sites": [["Ta", "2e", 0.1215, 0.25, 0.3777], ["Ta", "2e", 0.2874, 0.25, 0.8728], ["Pt", "2e", 0.7078, 0.25, 0.1282], ["Pt", "2e", 0.8922, 0.25, 0.6246], ["Pt", "4f", 0.2088, 0.0013, 0.1228], ["Pt", "4f", 0.3799, -0.0012, 0.6257]], "relaxed_in": "r²SCAN", "starting_structure": "a measured one from the Crystallography Open Database", "before_relaxation": {"space_group": "P2_1/m", "cell": {"a": 4.869, "b": 5.537, "c": 9.267, "beta": 100.59}, "sites": [["Ta", "2e", 0.125, 0.25, 0.375], ["Ta", "2e", 0.2917, 0.25, 0.875], ["Pt", "2e", 0.7083, 0.25, 0.125], ["Pt", "2e", 0.875, 0.25, 0.625], ["Pt", "4f", 0.2083, 0, 0.125], ["Pt", "4f", 0.375, 0, 0.625]]}}, "measured": ["Measured at an unlisted temperature: a = 4.869 Å, b = 5.537 Å, c = 9.267 Å and β = 100.59° (Transactions of the Metallurgical Society of AIME 233, 855, 1965; COD 1523695). The relaxed volume is 2.1% larger. In the measured cell, the relaxed fractional coordinates put every atom within 0.09 Å of its measured place."], "notes_on_the_results": {"notes": ["Relaxed TaPt₃: space group P2_1/m, 16 atoms in the primitive cell, 15.67 Å³ per atom, 20.30 g/cm³", "Neighbours: Ta1 has 12 Pt at 2.74 to 2.85 Å [anticuboctahedron]. Ta2 has 12 Pt at 2.73 to 2.85 Å [cuboctahedron]. Pt1 has 8 Pt at 2.78 to 2.83 Å and 4 Ta (3 at 2.79 and 1 at 2.85 Å) [cuboctahedron]. Pt2 has 4 Ta (1 at 2.73, 1 at 2.74 and 2 at 2.79 Å) and 8 Pt at 2.77 to 2.88 Å [anticuboctahedron]. Pt3 has 8 Pt at 2.77 to 2.86 Å and 4 Ta at 2.80 to 2.85 Å [cuboctahedron]. Pt4 has 8 Pt at 2.77 to 2.88 Å and 4 Ta (1 at 2.80, 2 at 2.81 and 1 at 2.82 Å) [anticuboctahedron]. The shortest Ta–Ta distance is 3.92 Å.", "Formation energy: −0.772 eV per atom, from bcc Ta (space group Im-3m) and fcc Pt (space group Fm-3m).", "Magnetism: no moments. No lower state came from starting with parallel spins.", "Band gap (r²SCAN): none, so it is a metal. The density of states at the Fermi level, averaged over about 0.1 eV, is 0.32 per eV per atom."]}, "run_times": {"this_calculation": ["The learned potential PET-MAD, first guess at the structure, which DFT may not use (16 atoms): 11 s on 4 vCPUs (AMD EPYC).", "ABINIT, r²SCAN single point, 4 runs (16 atoms): from 8.8 min (24 k-points, spin-polarised, light settings) to 22 min (108 k-points, spin-polarised, light settings) on 16 vCPUs (AMD EPYC), summing to 54 min.", "The learned potential PET-OMat, finite-difference Hessian to precondition DFT's relaxation, 2 runs (16 atoms): 9 to 10 s each on 4 vCPUs.", "ABINIT, r²SCAN relaxation, 2 runs (16 atoms, 2 steps): 11 min (90 k-points) and 17 min (192 k-points) on 16 vCPUs (AMD EPYC).", "ABINIT, r²SCAN single point with band energies (16 atoms, 192 k-points, bands at 168 k-points): 31 min on 16 vCPUs (AMD EPYC).", "Together these used 30 vCPU-hours."]}}